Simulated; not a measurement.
{"formula": "Fe6Pd5Pt", "space_group": "Immm", "property": "magnetic ground state among collinear orders", "method": {"name": "r²SCAN", "program": "dft", "known_error": "On metals of V to Ni other than oxides and halides in our tests, it told rightly whether a magnet has a net moment or is an antiferromagnet in 82 of 96, made strong magnets' net moments 14% too large on average, and gave moments to 13 of 22 that have no magnetic order. Its competing phases and elements may have used any of our builds. Put on one zero, their energies agreed within 0.13 meV per atom in nine of ten, but about one magnetic run in fifty ended in another state."}, "notes": ["The moments are spins alone, and a site's is that within a sphere whose radius is about 0.4 of its atom's shortest bond.", "A label such as Fe1 counts that element's sites, in the structure's order.", "The values with spin–orbit coupling rest on a further run, with no atom moved and the spins started along c. All the others leave it out.", "Moments that are too large can reverse the polarisation's sign, as they do in iron.", "r²SCAN puts the magnetic metals Cr, Fe and Co too low in energy beside many of their compounds, so one that has been made can seem unstable, most of all where that element is among its competing phases.", "In our tests r²SCAN made most magnetic metals' net moments too large, a few by over half. A weak moment can be several times too large, and even a large one may not be real."], "caution": "Some of these results are doubtful; see the notes after them.", "structure": {"cell": {"a": 3.844, "b": 7.446, "c": 11.509}, "sites": [["Fe", "4g", 0, 0.2513, 0], ["Fe", "8l", 0, 0.2493, 0.3338], ["Pd", "2b", 0, 0.5, 0.5], ["Pd", "4i", 0, 0, 0.1657], ["Pd", "4j", 0.5, 0, 0.3313], ["Pt", "2c", 0.5, 0.5, 0]], "relaxed_in": "r²SCAN", "starting_structure": "a calculated one from the Alexandria database"}, "values": {"magnetic_order": "ferromagnetic", "kind_of_order_is_decided_in_this_method": true, "net_moment_μB_per_formula_unit": 21.0, "magnetisation_T": 1.49, "site_moments_μB": {"Fe1": 3.26, "Fe2": 3.27, "Pd1": 0.36, "Pd2": 0.38, "Pd3": 0.37, "Pt": 0.44}, "spin_polarisation_at_fermi_level_percent": -60, "with_spin_orbit": {"sizes_of_spin_moments_μB": {"Fe": 3.27, "Pd": 0.37, "Pt": 0.43}, "net_spin_moment_μB_per_formula_unit": 21.0}, "without_it_on_the_same_k_points": {"sizes_of_spin_moments_μB": {"Fe": 3.27, "Pd": 0.37, "Pt": 0.44}, "net_spin_moment_μB_per_formula_unit": 21.01}, "list_of_orders": [{"order": "parallel spins", "energy_meV_per_magnetic_atom": 0}, {"order": "spins opposed in none of the Fe1–Fe2 pairs at 2.71 Å, none of the Fe2–Fe2 pairs at 2.72 Å, half of the Fe1–Fe1 pairs at 3.70 Å and none of the Fe1–Fe2 pairs at 3.84 Å", "energy_meV_per_magnetic_atom": 42}, {"order": "spins opposed in none of the Fe1–Fe2 pairs at 2.71 Å, none of the Fe2–Fe2 pairs at 2.72 Å, all of the Fe1–Fe1 pairs at 3.70 Å and none of the Fe1–Fe2 pairs at 3.84 Å", "energy_meV_per_magnetic_atom": 86}, {"order": "spins opposed in all of the Fe1–Fe2 pairs at 2.71 Å, all of the Fe2–Fe2 pairs at 2.72 Å, all of the Fe1–Fe1 pairs at 3.70 Å and none of the Fe1–Fe2 pairs at 3.84 Å", "energy_meV_per_magnetic_atom": 154}]}, "ground_state": {"method": "r²SCAN", "program": "dft", "energy_above_hull_meV_per_atom": 13}, "notes_on_the_results": {"notes": ["By their coarse meshes of k-points, the list's energies can be several meV off.", "The polarisation is averaged over about 0.1 eV, and is negative since it favours the minority spin.", "This is the lowest state found from 19 collinear starts. The list's distances and energies, per Fe, are from rougher runs with fewer k-points, on the structure relaxed from parallel spins. With the two compared states relaxed and with the full k-points, the best other state of short period (spins opposed in none of the Fe1–Fe2 pairs at 2.71 Å, none of Fe2–Fe2 at 2.72 Å, all of Fe1–Fe1 at 3.70 Å and none of Fe1–Fe2 at 3.84 Å) lies 79 meV per Fe higher. An order that turns over less often, as with two layers up and two down, or unevenly, as with one spin in four, lies closer to parallel spins, at +40 meV per Fe with the full k-points, but isn't counted as the best other state. The list leaves out further states, from +120 up."]}}